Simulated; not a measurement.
{"formula": "Ag2H2P2O7", "space_group": "Fddd", "property": "spin–orbit splittings at the band edges", "method": {"name": "r²SCAN with spin–orbit coupling", "program": "dft", "known_error": "In our tests on 11 semiconductors with no atom heavier than tellurium, r²SCAN's split-off energies were typically 5% under the measured ones (in Carrier and Wei, arXiv:cond-mat/0403409), while its gaps are usually too narrow, and its spin splittings have had only one test against measurement (Sakano et al., arXiv:1205.3005)."}, "notes": ["The bands, and so the gap, were made self-consistent with spin–orbit coupling, with no atom moved.", "The crystal has an inversion, which with time reversal keeps every level twofold, so no band's spins are split.", "The remaining notes are on the crystal's structure and ground state.", "r²SCAN puts Cu's and Ag's filled d levels too high, so such a compound's gap is typically 0.8 to 1.5 eV too narrow, and can close."], "values": {"r²SCAN_gap_without_the_coupling_eV": 2.6, "r²SCAN_gap_with_the_coupling_eV": 2.55, "valence_top_at": "Γ", "conduction_bottom_at": "Γ", "valence_spin_splitting_meV": 0, "valence_spin_splitting_coefficient_α_eV_Å": 0, "conduction_spin_splitting_meV": 0, "conduction_spin_splitting_coefficient_α_eV_Å": 0}, "structure": {"origin_choice": 2, "cell": {"a": 7.07, "b": 12.284, "c": 27.544}, "sites": [["Ag", "32h", 0.0225, 0.2668, 0.4236], ["H", "16f", 0.125, 0.4424, 0.125], ["H", "16g", 0.125, 0.125, 0.5102], ["P", "32h", 0.031, 0.0197, 0.3024], ["O", "16g", 0.125, 0.125, 0.2778], ["O", "32h", 0.0312, 0.0444, 0.7423], ["O", "32h", 0.075, 0.2862, 0.3341], ["O", "32h", 0.1081, 0.3088, 0.6682]], "relaxed_in": "r²SCAN", "starting_structure": "a measured one from the Crystallography Open Database"}, "ground_state": {"method": "r²SCAN", "program": "dft", "energy_above_hull_meV_per_atom": 0, "magnetic_order": "none"}, "notes_on_the_results": {"notes": ["Without the coupling, neither edge is a threefold level that lies clear of the other bands, so no split-off energy is given."]}, "run_times": {"this_property": ["r²SCAN+SOC single point with band energies (52 atoms, 15 k-points, with a search for the band edges over many further k-points): 40 s on 16 vCPUs (AMD EPYC)."]}}